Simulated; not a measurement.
{"formula": "NiZrS2", "space_group": "Pnma", "property": "Bader charges", "method": {"name": "r²SCAN, with Bader's analysis of the density", "program": "our DFT code", "known_error": "In our tests on over 100 crystals, our DFT code's and VASP's mean charges of an element differed by 0.01 e in the median, and by about 0.3 e at most, in perchlorates, where our DFT code's match a calculation with all the electrons."}, "notes": ["Sites are numbered by element in the order of the structure's list, and are given only where an element's atoms differ by 0.05 e or more.", "A Bader charge is not an oxidation state: in a salt it's usually smaller, and in an alloy it also counts how the atoms share the space.", "Our own script averages the atoms' charges, and gives any maximum of the density on a bond between two like atoms of a non-metal or metalloid to those atoms.", "Electrons between the atoms, as in an electride, count as an atom's unless the density has a maximum there."], "caution": "The crystal's structure or ground state is in some doubt; see the notes after the results.", "values": {"mean_charges_e": {"Ni": 0.26, "Zr": 1.97, "S": -1.11}, "charges_of_unlike_sites_e": {"S1": -1.14, "S2": -1.08}, "mean_basin_volumes_Å3": {"Ni": 11.9, "Zr": 12.7, "S": 22.1}}, "structure": {"cell": {"a": 12.595, "b": 3.706, "c": 5.895}, "sites": [["Ni", "4c", 0.0382, 0.25, 0.1557], ["Zr", "4c", 0.3797, 0.25, 0.983], ["S", "4c", 0.0512, 0.25, 0.7634], ["S", "4c", 0.2087, 0.25, 0.2564]], "relaxed_in": "r²SCAN", "starting_structure": "a calculated one from the Open Quantum Materials Database"}, "ground_state": {"method": "r²SCAN", "program": "our DFT code", "energy_above_hull_meV_per_atom": 11, "magnetic_order": "none"}, "notes_on_the_results": {"notes": ["The remaining notes are on the crystal's structure and ground state.", "Another structure of this formula, one from our own calculations in space group P3m1, lies 11 meV per atom below the crystal.", "The ground state's bands, in r²SCAN, touch or overlap only slightly, and that functional can close a real gap."]}, "run_times": {"this_property": ["Our DFT code, r²SCAN single point with Bader charges (16 atoms, 324 k-points): 20 s on 16 vCPUs (AMD EPYC)."]}}